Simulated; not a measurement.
{"formula": "SmH3", "space_group": "P-3c1", "property": "band gap under pressure", "method": {"name": "r²SCAN, from cells of slightly less and more volume with the shape and atoms relaxed, at 0 K", "program": "our DFT code", "known_error": "In our tests of r²SCAN on nine mostly stiff crystals without moments, the gap's dE/d ln V was on average 1.0 eV from the measured one and its dE/dP 7 meV per GPa, though a soft crystal's error per GPa can be many times that; none of those tests used our PAW files with 4f in the core."}, "notes": ["With 4f held in the core, the band edges are those of the other electrons, and the real crystal may have a 4f level between them.", "The remaining notes are on the crystal's structure and ground state.", "Sm is calculated as trivalent, with its 4f electrons held in the core, so their moment and levels are left out. Its PAW file is pslibrary's, regenerated with an added f projector that was set by agreement with VASP.", "Sm's empty 4f level may really lie below the conduction band, and narrow the gap."], "caution": "The crystal's structure or ground state is in some doubt; see the notes after the results.", "values": {"gap_slope_with_pressure_meV_per_GPa": -30.1, "gap_slope_with_log_volume_eV": 2.3, "least_direct_gap_slope_with_log_volume_eV": 2.3, "hydrostatic_bulk_modulus_GPa": 76.4}, "measured": ["Measured on SmH3 (hcp): bulk modulus 70 GPa (pressure derivative fixed at 4, X-ray compression)."], "structure": {"cell": {"a": 6.533, "c": 6.801}, "sites": [["Sm", "6f", 0.3371, 0, 0.25], ["H", "2a", 0, 0, 0.25], ["H", "4d", "1/3", "2/3", 0.1855], ["H", "12g", 0.0302, 0.3513, 0.9081]], "relaxed_in": "r²SCAN", "starting_structure": "a calculated one from the Materials Project"}, "ground_state": {"method": "r²SCAN", "program": "our DFT code", "energy_above_hull_meV_per_atom": 0, "band_gap_eV": 0.14, "magnetic_order_without_4f_moments": "none"}, "notes_on_the_results": {"notes": ["With 1% less and more volume (steps of 0.01 in ln V), and the shape and atoms relaxed, the pressure changes by +0.78 and −0.75 GPa, which is a bulk modulus of 76.4 GPa. Each 1% of volume changes a by 0.30% and c by 0.40%.", "The r²SCAN gap changes by −23 meV when squeezed and by +23 meV when stretched, so dE/d ln V is 2.30 eV and dE/dP is −30.1 meV per GPa.", "The gap stays direct, so the least direct gap has nearly the same slope.", "The remaining notes are on the crystal's structure and ground state.", "In r²SCAN, a gap as narrow as this crystal's is often half the real one, or less."]}, "run_times": {"this_property": ["Our DFT code, r²SCAN relaxation in a fixed cell, 5 runs (24 atoms, 180 k-points): from 6 s (1 step) to 14 s (4 steps) on 16 vCPUs (AMD EPYC), summing to 49 s.", "Our DFT code, r²SCAN single point with band energies, 3 runs (24 atoms, 5×5×5 k-mesh, bands at 74 k-points): 8 to 10 s each on 16 vCPUs (AMD EPYC), summing to 26 s.", "Together these used 20 vCPU-minutes."]}}